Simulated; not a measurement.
{"formula": "Ni3RhCu", "space_group": "P2_1/m", "property": "band gap", "method": {"name": "HSE06, without phonons or spin–orbit coupling", "program": "dft", "known_error": "In our tests HSE06 closed several narrow gaps, of up to 0.3 eV, and an optical one of 0.75 eV. A zero can also be false where the real crystal has a lower symmetry."}, "notes": ["The remaining notes are on the crystal's structure and ground state.", "r²SCAN can give a metal moments that are too large, or that the real one lacks, and can choose the wrong order."], "caution": "The crystal's structure or ground state is in some doubt; see the notes after the results.", "values": {"band_gap_eV": 0.0}, "structure": {"cell": {"a": 4.399, "b": 4.15, "c": 6.652, "beta": 108.83}, "sites": [["Ni", "2e", 0.0621, 0.25, 0.3033], ["Ni", "2e", 0.258, 0.25, 0.6947], ["Ni", "2e", 0.8724, 0.25, 0.8989], ["Rh", "2e", 0.4613, 0.25, 0.106], ["Cu", "2e", 0.668, 0.25, 0.5087]], "relaxed_in": "r²SCAN", "starting_structure": "a calculated one from the Alexandria database"}, "ground_state": {"method": "r²SCAN", "program": "dft", "energy_above_hull_meV_per_atom": 56, "band_gap_eV": 0.0, "magnetic_order": "ferromagnetic"}, "notes_on_the_results": {"notes": ["Neither spin has a gap at the Fermi level in HSE06.", "HSE06's result is from a start with a U on the d or f orbitals (but none in the result), which ends 5 meV per atom below the usual start, with no atom moved.", "The remaining notes are on the crystal's structure and ground state.", "The ground state leaves out spin–orbit coupling, which is strong on Rh, and can change or remove the moments, and with them the order and any gap."]}, "run_times": {"this_property": ["HSE06 single point with band energies, 2 runs (10 atoms, 150 k-points, bands at 18 k-points, spin-polarised): 1.9 to 2.1 min each on 16 vCPUs (Intel Xeon).", "HSE06 single point (10 atoms, 150 k-points, spin-polarised): 1.9 min on 16 vCPUs (Intel Xeon).", "Together these used 94 vCPU-minutes."]}}